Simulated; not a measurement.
{"formula": "Y8Co", "space_group": "P-62m", "property": "magnetic ground state among collinear orders", "method": {"name": "r²SCAN", "program": "dft", "known_error": "On metals of V to Ni other than oxides and halides in our tests, it told rightly whether a magnet has a net moment or is an antiferromagnet in 82 of 96, made strong magnets' net moments 14% too large on average, and gave moments to 13 of 22 that have no magnetic order. Its competing phases and elements may have used any of our builds. Put on one zero, their energies agreed within 0.13 meV per atom in nine of ten, but about one magnetic run in fifty ended in another state."}, "notes": ["The moments are spins alone, and a site's is that within a sphere whose radius is about 0.4 of its atom's shortest bond.", "A label such as Y2 counts that element's sites, in the structure's order.", "r²SCAN puts the magnetic metals Cr, Fe and Co too low in energy beside many of their compounds, so one that has been made can seem unstable, most of all where that element is among its competing phases.", "Plain r²SCAN's moments in the antiferromagnetic metals that we tested were about right where the measured ones are large, but 1 to 2 μB too high where those are about 2 μB or less. Plain r²SCAN also gives moments, small or large, to many metals that have no magnetic order."], "caution": "Some of these results are doubtful; see the notes after them.", "values": {"magnetic_order": "antiferromagnetic", "kind_of_order_is_decided_in_this_method": true, "net_moment_μB_per_formula_unit": 0.0, "site_moments_μB": {"Y2": [0.21, -0.21, 0.17, -0.17], "Y3": [0.26, -0.26, 0.05, -0.05], "Co": [1.19, -1.19]}, "list_of_orders_from_another_structure_or_filling": [{"order": "parallel spins on Co", "energy_meV_per_magnetic_atom": -61}, {"order": "parallel spins", "energy_meV_per_magnetic_atom": 0}, {"order": "the ground state's order (spins opposed in none of the Co–Co pairs at 3.68 Å and 2/3 at 9.18 Å)", "energy_meV_per_magnetic_atom": 13.8}, {"order": "spins opposed in half of the Co–Co pairs at 3.68 Å and none at 9.18 Å (0.9 μB on Co)", "energy_meV_per_magnetic_atom": 92}, {"order": "spins opposed in all of the Co–Co pairs at 3.68 Å and 2/3 at 9.18 Å (0.4 μB on Co)", "energy_meV_per_magnetic_atom": 140}]}, "structure": {"cell": {"a": 9.253, "c": 3.66}, "sites": [["Y", "2c", "1/3", "2/3", 0], ["Y", "3f", 0.2353, 0, 0], ["Y", "3g", 0.6124, 0, 0.5], ["Co", "1b", 0, 0, 0.5]], "relaxed_in": "r²SCAN", "starting_structure": "a calculated one from the Open Quantum Materials Database"}, "ground_state": {"method": "r²SCAN", "program": "dft", "energy_above_hull_meV_per_atom": 57}, "notes_on_the_results": {"notes": ["By their coarse meshes of k-points, the list's energies can be several meV off.", "The runs in the list of orders had another structure, spin state or filling of the orbitals than the ground state, so their energies don't measure the coupling of its spins.", "Spins are parallel out to 7.32 Å, and opposed in 2/3 of the Co–Co pairs at 9.25 Å and in 2/3 at 9.95 Å. The spins form alternating (100) layers, 8.0 Å apart.", "This is the lowest state found from six collinear starts. The list's distances and energies, per Co, are from rougher runs with fewer k-points, on the structure to which parallel spins first relaxed. With the two compared states relaxed and with the full k-points, this state lies 40 meV per Co below the state whose large Co spins are parallel. The list leaves out the state without moments, which lies at +140.", "Parallel spins gain 91 meV per Co by a distortion that changes the crystal's symmetry, to which an opposed order led, and the comparison allows for that.", "In its magnetic order, a distortion strains the crystal by up to 0.3% and shifts atoms by up to 0.03 Å, which is averaged out in the structure that is given."]}}